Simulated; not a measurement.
{"property": "core-level binding energies and their shifts (XPS)", "surface": "bare W(110)", "species": "AlMe3 (trimethylaluminium), adsorbed whole. Its Al is bonded to 3 W of the surface; 3 of its C are each bonded to 1 W of the surface; 1 of its H is bonded to 1 W of the surface.", "structure_from": "r²SCAN+rVV10 in our DFT code relaxed it, after a search with a learned potential. It's the lowest structure found in which the adsorbate stays whole, but the search also met a lower product of a reaction. In that functional it lies at -2.25 eV from the clean slab and the free adsorbate.", "series": ["Core levels after adsorption of the methylaluminium chlorides on bare W(110), changing the number of Cl", "Core levels after adsorption of compounds of Al on bare W(110), changing the ligands", "Core levels after adsorption of the compounds MMe3 on bare W(110), changing the central atom M", "Core levels after adsorption of AlMe3 on the close-packed faces of bare metals, changing the metal", "Core levels after adsorption of AlMe3 on the metals, nitrides and oxides that meet in selective deposition, changing the surface"], "slab": "The slab was cut from the bulk crystal, with 4 atomic layers. The lowest 2 are held at the bulk's places. Here its cell has 64 W, Al, 3 C and 9 H in all, on 1.13 nm², which makes 0.88 of the added species per nm².", "definition": "A binding energy is the energy that takes one electron out of that atom's core shell, with the other electrons relaxed and the nuclei held, as in the main line of an X-ray photoelectron spectrum (XPS). It counts from the Fermi level. For a shift from a gas, the clean face's work function is added. A shift is this line less the other, so that a positive one is a higher binding energy. Its initial-state part is the change in the depth of the shell's Kohn–Sham level without a hole, and its final-state part is the rest, which is negative where the hole is better screened. Satellites, multiplets and vibrations are left out.", "method": "Plane-wave PAW DFT in VASP 6.6.1, in r²SCAN, RPBE and PBEsol, all on that one structure, with a cutoff of 450 eV, real-space projectors, Gaussian smearing of 0.15 eV, a Γ-centred 3×3 mesh, and the Coulomb kernel cut off across the vacuum. The PAW files are W_sv_GW, Al_GW, C and H. Each energy is the difference of two self-consistent total energies, with and without the hole (ΔSCF). The hole is spherical and has no spin, and the rest of the core is frozen. The runs have no spin. The electron goes to the Fermi level. Our own classical correction, for a charge and its mirror image with the calculated dipole, takes out the repulsion of the hole's periodic images. Charges are Bader's, from critic2, and count the hole's own. They're only a rough guide to a shift, since a hole makes its atom's basin swell, and the border between two atoms of one element moves easily. So a species' gain of Bader electrons overstates what the hole draws from the slab, most of all where its atom is bonded to the surface. A bond here is a distance within about 0.4 Å of the sum of two covalent radii.", "scale": "The calculation gives only differences, so each functional is made to match one measured line of each element, which no shift depends on: Al 2p3/2 at 72.7 eV from the Fermi level in aluminium (as given by Preobrajenski et al., 2021); C 1s at 290.84 eV in CH4 gas (as given by Wang and Chong, 2025); W 4f7/2 at 31.4 eV from the Fermi level in tungsten (as given by the X-Ray Data Booklet).", "known_errors": "Our lab check was on faces of metals, clean and with atoms or small molecules. r²SCAN missed 19 measured shifts of the substrate's own top atoms by 0.07 eV on average, or 20% of their mean size (RPBE by 0.06 eV and PBEsol by 0.06 eV), and by 0.1 at most, and had the right sign in 15 of the 15 of 0.2 eV or more. It missed 34 binding energies by 0.20 eV on average, or 0.05% (RPBE by 0.26 eV and PBEsol by 0.27 eV), and by 0.7 at most. In a change of those from one species or surface to another it missed by 0.29 eV, or 23% of the changes' mean size. That met our own marks. It had no case like this one, with such a species on this sort of substrate, so these values' errors may be larger. The scale of Al is set in a metallic crystal, and carries over to other materials less well. On such scales r²SCAN's binding energies of gases were off from measurements by -0.1 to +0.1 eV for Sn, -1.2 to -0.3 eV for Ti, -1.1 to -0.3 eV for Cr, +0.3 to +0.4 eV for Fe and +0.2 to +0.9 eV for Co (at most 0.3%), and no other element was tested. A distance between such a line and another element's has that error too, and shifts between like compounds should be surer. On the molecules by which we chose the PAW files, r²SCAN's shifts differed on average from those of all-electron PySCF, whose whole core relaxes, by 0.15 eV for Al (6%; 6 molecules; 0.09 eV in the final-state part alone), 0.05 eV for C (1%; 10 molecules; 0.03 eV in the final-state part alone) and 0.07 eV for W (1%; 4 molecules; 0.03 eV in the final-state part alone). In tests on Al, Cu or Ru, a line moved by 0.02 eV on average and 0.07 at most with the holes twice as far apart, at the same coverage (6 holes, in PBEsol); by 0.01 eV on average and 0.02 at most with a finer k-mesh (6 holes, in PBEsol); by 0.04 eV on average and 0.14 at most with a cutoff of 600 eV and exact projectors (6 holes, in r²SCAN). At the top of a tall species the holes' distance moved one by 0.11 eV. No thicker slab of a metal was tested. No shift of a surface species from a free molecule was checked against measurements, and such a one also has the error of the face's vacuum level. The lines are for this coverage, and include the field of the species in the other cells. In three PBEsol tests outside metals, a quarter of the coverage moved a line by 0.14 to 0.37 eV, or 14 to 27% of the species' change to the vacuum level. A line also depends on its structure: bonds 0.02 Å shorter moved one molecule's Hf 4f by 0.22 eV.", "substrate": {"about": "Its own lines are of a hole in a supercell of 64 atoms of the bulk crystal, at the slab's calculated lattice. The scales' crystals have lattices of their own, so even a pure metal's line can differ a little from the one that sets its scale.", "binding_energy_eV": {"W 4f7/2": {"r²SCAN": 31.39, "RPBE": 31.39, "PBEsol": 31.39}}, "clean_face's_work_function_eV": {"r²SCAN": 4.92, "RPBE": 4.68, "PBEsol": 4.92}, "work_function_with_the_species_in_r²SCAN_eV": 4.23}, "lines": [{"line": "Al 2p3/2", "atom": "Al1", "which_is": "Al in AlMe3, bonded to 3 C, and to 3 W of the surface", "atoms_like_it_with_itself": 1, "bond_lengths_ang": {"C": [2.0, 2.0, 2.01], "surface W": [2.69, 2.73, 2.73]}, "height_over_the_clean_face's_outermost_heavy_atom_ang": 2.2, "binding_energy_eV": {"r²SCAN": 72.16, "RPBE": 72.22, "PBEsol": 72.17}, "shifts": [{"from": "free AlMe3's Al bonded to 3 C", "eV": {"r²SCAN": -2.26, "RPBE": -2.38, "PBEsol": -2.23}, "initial-state_part_in_r²SCAN_eV": 0.79, "final-state_part_in_r²SCAN_eV": -3.05}], "in_r²SCAN": {"bader_charge_without_and_with_the_hole_e": [2.2, 1.52], "species'_gain_of_bader_electrons_with_the_hole": 1.29, "correction_for_the_hole's_images_already_included_eV": -0.01}}, {"line": "C 1s", "atom": "C2", "which_is": "C in AlMe3, bonded to 3 H and Al, and to W of the surface", "atoms_like_it_with_itself": 3, "bond_lengths_ang": {"H": [1.09, 1.09, 1.12], "Al": [2.0], "surface W": [2.64]}, "height_over_the_clean_face's_outermost_heavy_atom_ang": 2.7, "binding_energy_eV": {"r²SCAN": 283.36, "RPBE": 283.44, "PBEsol": 283.48}, "shifts": [{"from": "free AlMe3's C bonded to 3 H and Al", "eV": {"r²SCAN": -1.18, "RPBE": -1.32, "PBEsol": -1.15}, "initial-state_part_in_r²SCAN_eV": 1.69, "final-state_part_in_r²SCAN_eV": -2.87}], "in_r²SCAN": {"bader_charge_without_and_with_the_hole_e": [-0.76, -1.41], "species'_gain_of_bader_electrons_with_the_hole": 0.53, "correction_for_the_hole's_images_already_included_eV": -0.02}}, {"line": "W 4f7/2", "atom": "W3", "which_is": "surface W bonded to H and 10 W, and to C and Al of the species", "atoms_like_it_with_itself": 1, "bond_lengths_ang": {"H": [2.18], "W": "2.73 to 3.19", "species C": [2.56], "species Al": [2.69]}, "height_over_the_clean_face's_outermost_heavy_atom_ang": 0.1, "binding_energy_eV": {"r²SCAN": 31.27, "RPBE": 31.28, "PBEsol": 31.28}, "shifts": [{"from": "the substrate's own line", "eV": {"r²SCAN": -0.12, "RPBE": -0.12, "PBEsol": -0.11}, "initial-state_part_in_r²SCAN_eV": 0.04, "final-state_part_in_r²SCAN_eV": -0.16}], "in_r²SCAN": {"bader_charge_without_and_with_the_hole_e": [-0.07, -0.68], "correction_for_the_hole's_images_already_included_eV": 0.0}}, {"line": "W 4f7/2", "atom": "W4", "which_is": "surface W bonded to 10 W, and to C and Al of the species", "atoms_like_it_with_itself": 2, "bond_lengths_ang": {"W": "2.73 to 3.25", "species C": [2.64], "species Al": [2.73]}, "height_over_the_clean_face's_outermost_heavy_atom_ang": 0.1, "binding_energy_eV": {"r²SCAN": 31.23, "RPBE": 31.24, "PBEsol": 31.25}, "shifts": [{"from": "the substrate's own line", "eV": {"r²SCAN": -0.16, "RPBE": -0.15, "PBEsol": -0.14}, "initial-state_part_in_r²SCAN_eV": 0.01, "final-state_part_in_r²SCAN_eV": -0.17}], "in_r²SCAN": {"bader_charge_without_and_with_the_hole_e": [0.02, -0.6], "correction_for_the_hole's_images_already_included_eV": 0.0}}], "agreement_of_the_functionals": {"shifts_whose_sign_they_agree_on": 4, "shifts_whose_sign_they_disagree_on": 0, "their_mean_span": "0.09 eV, or 9% of the shifts' mean size"}, "clean_face's_top_atoms'_binding_energies_in_r²SCAN_eV": ["W bonded to 10 W, 0.0 Å deep: 31.16", "W bonded to 14 W, 2.2 Å deep: 31.40"], "structure": {"about": "In Å, with z along the outward normal. The atoms with lines are numbered, and the rest of the species and the slab's nearest atoms follow.", "cell_ang": [[10.951, 0.0, 0.0], [-3.65, 10.325, 0.0], [0.0, 0.0, 21.0]], "atoms": ["Al1 0.00 0.00 0.00", "C2 0.24 1.91 0.51", "W3 1.38 -0.98 -2.09", "W4 -1.42 -0.99 -2.11", "H 1.08 1.92 1.22", "H -0.68 2.22 1.02", "H 0.48 2.78 -0.15", "C 1.60 -1.13 0.45", "H 2.33 -1.65 -0.24", "H 1.22 -1.96 1.05", "H 2.26 -0.49 1.05", "C -1.72 -0.87 0.51", "H -2.31 -0.10 1.02", "H -2.46 -1.38 -0.15", "H -1.45 -1.67 1.21", "W 0.45 1.67 -2.11", "W 3.17 -6.09 -2.21", "W -4.16 -0.96 -2.21", "W -2.30 -2.25 -4.36", "W 2.26 -3.56 -2.21", "W 4.11 -0.95 -2.21", "W -0.46 0.33 -4.33", "W 0.42 -2.24 -4.34", "W 2.25 0.34 -4.34", "W -0.48 -3.56 -2.21", "W -2.32 1.64 -2.21", "W 2.27 4.22 -2.21", "W -3.22 -3.55 -2.21", "W 3.16 -2.24 -4.36", "W -3.20 0.33 -4.35", "W 3.20 1.64 -2.21"]}, "run_times": ["the ground state of a slab in VASP, in PBEsol and then RPBE and then r²SCAN (77 atoms): 5,594 s on 16 vCPUs (AMD EPYC).", "a core hole of a slab in VASP, in PBEsol and then RPBE and then r²SCAN, 4 runs (77 atoms): 4,325 to 6,985 s each on 16 vCPUs (Intel Xeon)."]}